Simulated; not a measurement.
{"formula": "CsBiSiS4", "space_group": "P2_1/c", "property": "dielectric response", "method": {"name": "r²SCAN perturbation theory for the field, and r²SCAN+rVV10 finite displacements for the vibrations, at 0 K", "program": "dft", "known_error": "In our tests of r²SCAN on salts of Pb or Bi, without spin–orbit coupling, the static permittivity was typically 17% from the measured one and up to 68% (12 crystals), and no electronic permittivity under 10 was compared with a measurement."}, "notes": ["The indices and the reflectance, at normal incidence, hold well below the gap and above the vibrations, and the polarisability is by Clausius and Mossotti's relation. A single permittivity is a mean over directions, and the single index and the reflectance follow from the mean electronic permittivity. The principal indices are listed lowest first, and the birefringence is their spread.", "Tensors have x along a and y in the plane of a and b, and a Born tensor is that of the atom at its site's listed position, with a row for each direction of the field. An element's sites are numbered in the structure's order.", "The listed frequencies are harmonic, at Γ and transverse, with each degenerate set given once. Stability away from Γ wasn't calculated.", "The remaining notes are on the crystal's structure and ground state.", "Without spin–orbit coupling, the gap in r²SCAN+rVV10 of a compound of Pb, Bi or Po can be far wider than the real one, as it is in PbTe and Bi₂Te₃.", "With spin–orbit coupling a gap in r²SCAN+rVV10 is usually too narrow, so it needn't be nearer the real one than the gap without."], "structure": {"cell": {"a": 9.348, "b": 6.856, "c": 12.892, "beta": 109.01}, "sites": [["Cs", "4e", 0.0676, 0.2492, 0.3917], ["Bi", "4e", 0.448, 0.6606, 0.6307], ["Si", "4e", 0.3244, 0.7492, 0.3482], ["S", "4e", 0.1888, 0.7436, 0.4506], ["S", "4e", 0.2844, 0.5172, 0.2341], ["S", "4e", 0.2929, 0.4887, 0.756], ["S", "4e", 0.4406, 0.2169, 0.0533]], "relaxed_in": "r²SCAN+rVV10", "starting_structure": "a measured one from the Crystallography Open Database"}, "values": {"static_permittivity": 16.9, "electronic_permittivity": 5.23, "ionic_permittivity": 11.7, "refractive_index": 2.29, "principal_refractive_indices": [2.048, 2.321, 2.473], "birefringence": 0.425, "reflectance_below_the_gap": 0.153, "electronic_polarisability_Å3_per_formula_unit": 27.3, "static_permittivity_tensor": [[9.66, 0, -5.23], [0, 20.3, 0], [-5.23, 0, 20.8]], "electronic_permittivity_tensor": [[4.44, 0, -0.65], [0, 5.39, 0], [-0.65, 0, 5.87]], "born_charges_e": [{"site": "Cs", "mean": 1.48, "tensor": [[1.97, 0.01, 0.18], [0.04, 1.26, 0.11], [0.18, 0.05, 1.22]]}, {"site": "Bi", "mean": 4.21, "tensor": [[2.94, -0.66, -0.89], [-1.04, 4.17, 0.21], [-0.97, 0.18, 5.52]]}, {"site": "Si", "mean": 2.29, "tensor": [[1.38, 0.09, -1.13], [-0.52, 2.51, -1.0], [-0.73, -0.84, 2.98]]}, {"site": "S1", "mean": -1.93, "tensor": [[-1.9, 0.05, 0.29], [0.39, -1.12, 0.6], [0.26, 0.38, -2.76]]}, {"site": "S2", "mean": -1.98, "tensor": [[-1.48, 0.17, 0.14], [0.23, -2.36, 0.5], [-0.25, 0.45, -2.08]]}, {"site": "S3", "mean": -2.07, "tensor": [[-1.54, -0.03, 0.78], [0.29, -2.43, -0.19], [1.05, -0.11, -2.25]]}, {"site": "S4", "mean": -2.01, "tensor": [[-1.37, -0.41, 0.63], [-0.62, -2.04, 0.11], [0.46, 0.45, -2.62]]}], "infrared_active_frequencies_cm-1": [35, 36, 41, 46, 51, 56, 62, 70, 81, 82, 89, 101, 113, 122, 125, 140, 146, 155, 159, 177, 185, 194, 206, 228, 230, 245, 247, 264, 266, 276, 283, 396, 397, 494, 499, 520, 523, 554, 568], "permittivity_that_each_adds": [0.25, 0.01, 0.87, 0.13, 0.12, 1.04, 0.98, 0.06, 0.38, 1.93, 1.12, 1.46, 0.05, 0.2, 1.23, 0.02, 0.37, 0.28, 0.08, 0.06, 0.03, 0.01, 0.0, 0.01, 0.11, 0.01, 0.25, 0.08, 0.04, 0.06, 0.04, 0.01, 0.0, 0.01, 0.05, 0.14, 0.02, 0.15, 0.0], "other_optical_frequencies_cm-1": [32, 38, 41, 42, 46, 55, 59, 62, 62, 68, 71, 77, 79, 96, 104, 112, 131, 136, 141, 153, 158, 162, 174, 181, 191, 198, 216, 232, 243, 244, 258, 274, 283, 291, 394, 394, 496, 501, 523, 525, 546, 558], "highest_polar_longitudinal_frequency_cm-1": 579}, "ground_state": {"method": "r²SCAN+rVV10", "program": "dft", "energy_above_hull_meV_per_atom": 0, "magnetic_order": "none"}, "notes_on_the_results": {"notes": ["Of the 11.7 that the ions add to the mean permittivity, 1.93 comes from the vibration at 82 cm⁻¹ (kinetic energy 67% S, 15% Bi and 13% Si), 1.46 from that at 101 cm⁻¹ (60% S, 16% Si, 14% Bi and 11% Cs) and 1.23 from that at 125 cm⁻¹ (64% S and 29% Bi). The lowest vibration that adds 0.1 or more is at 35 cm⁻¹ (91% Cs), and adds 0.25. The polar vibrations' mean frequency, weighted by what each adds and taken over inverse squares, is 73 cm⁻¹.", "The lowest optical vibration's kinetic energy is 70% Cs and 17% S, and the highest one's 66% Si and 34% S.", "The structure's symmetry forbids piezoelectricity."]}, "run_times": {"this_property": ["r²SCAN+rVV10 finite-difference Γ-point phonons with their ground state (28 atoms, 24 k-points): 8.8 min on 16 vCPUs (Intel Xeon).", "r²SCAN DFPT permittivity and Born charges with their ground state (28 atoms, 24 k-points, further k-points of its own for the field's response): 98 s on 16 vCPUs (Intel Xeon).", "Together these used 2.8 vCPU-hours."]}}